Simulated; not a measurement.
{"material": "amorphous Sc₀.₇Si₀.₃O₁.₆₅ on Si", "family": "amorphous insulators on silicon, germanium and other cubic channels", "design": {"channel": "Si", "host": "Sc", "guest": "Si", "share": 0.3, "nitrogen": 0}, "what": "one cell of amorphous Sc₀.₇Si₀.₃O₁.₆₅", "formula": "Sc28O66Si12", "method": "Quenched from the melt with the learned potential PET-MAD, which also gave the vibrations, and relaxed with its cell in r²SCAN (our DFT code). The gap with vibrations is from one snapshot, so its difference from the gap at rest is noisy. A gap is at Γ. It passes over one filled level for every 20 anions, and up to as many empty ones that are spread over fewer than ten atoms. Our DFT code is version 0.2.0, and VASP is version 6.6.1, in our patched build r10. PET-MAD gives forces in two ways, as the gradient of its energy and by a quicker direct prediction, which needn't agree with it. This cell was quenched with the gradient, and the glasses in the method's own check against measurements with the direct forces. The optical permittivity is from r²SCAN in VASP.", "check_against_measurements": {"summary": "This method failed its check, against internal photoemission from one group on 12 channels and photoemission from seven groups on silicon. Between channels, a change in the insulator's conduction edge over the channel's valence edge was 0.68 eV off (root mean square), where 0.5 was allowed and predicting no change gives 0.70. A change of insulator was 0.69 eV off for electrons, against 0.64, and 0.87 for holes, against 0.92. Without silica, both were about twice as far off as predicting no change. Against internal photoemission, the conduction edges of insulators other than silica lay 0.5 eV too low on silicon, on average, and 0.5 eV too high on germanium. Barriers for holes were 0.7 eV too high on average, and Al₂O₃'s and HfO₂'s on silicon 0.9 to 2.3 eV too high. Nine of the alloy channels weren't compared, SiGe among them. The channel's gap, which the barrier for electrons subtracts, is unchecked, as are the density, the permittivity and the bonds.", "properties": {}}, "caveats": ["By our own rule, a cell is partly crystallised if its cations' strongest Bragg peak is over half a perfect crystal's. Glassy ones have 0.15 to 0.4 of it, and some lie between.", "The hybrid's gaps of these glasses can miss those of real films by about 2 eV either way. Silica's is 9.9 eV against a measured 8.9 (Afanas'ev and Stesmans, 2000)."], "quench_ps": 14.4, "partly_crystallised": false, "density_g_cm3": 3.296, "optical_permittivity_zz": 3.514, "gap_ev": {"r2scan": 4.658, "hse06": 5.866, "dielectric_dependent_pbe0": 6.967, "dielectric_dependent_pbe0_with_vibrations": 6.628}, "cations": {"Sc": {"anions_around": 5.893, "median_bond_angstrom": 2.123}, "Si": {"anions_around": 4.0, "median_bond_angstrom": 1.631}}, "largest_force_left_ev_angstrom": 0.024, "structure_from_learned_potential": {"lattice_angstrom": [[11.006, 0.0, 0.0], [0.0, 11.006, 0.0], [0.0, 0.0, 11.006]], "sites_fractional": [["O", 0.4293, 0.9786, 0.5375], ["Sc", 0.6547, 0.1419, 0.4681], ["Sc", 0.8873, 0.9238, 0.4545], ["Si", 0.0107, 0.6501, 0.5583], ["Sc", 0.6125, 0.6712, 0.096], ["Sc", 0.5423, 0.9324, 0.8884], ["O", 0.4011, 0.4814, 0.5493], ["O", 0.3075, 0.458, 0.9762], ["O", 0.477, 0.9182, 0.2715], ["O", 0.5259, 0.55, 0.9429], ["O", 0.4992, 0.3292, 0.0831], ["O", 0.21, 0.842, 0.1697], ["Si", 0.6058, 0.861, 0.3291], ["Si", 0.3791, 0.579, 0.9233], ["O", 0.6452, 0.8989, 0.729], ["Si", 0.7883, 0.1083, 0.9834], ["Sc", 0.8338, 0.5403, 0.7899], ["Sc", 0.4472, 0.5907, 0.3722], ["Sc", 0.7712, 0.2691, 0.7112], ["Sc", 0.7211, 0.6386, 0.4977], ["O", 0.2019, 0.9681, 0.3948], ["O", 0.1074, 0.6878, 0.667], ["O", 0.7002, 0.2068, 0.0442], ["O", 0.8652, 0.562, 0.3524], ["O", 0.3114, 0.142, 0.1903], ["Sc", 0.1395, 0.6955, 0.0599], ["Sc", 0.3669, 0.0512, 0.3543], ["O", 0.9568, 0.8073, 0.0705], ["O", 0.6852, 0.8019, 0.218], ["Si", 0.8027, 0.4754, 0.0949], ["O", 0.6838, 0.4366, 0.7411], ["O", 0.6227, 0.503, 0.4243], ["Si", 0.0629, 0.3301, 0.6951], ["O", 0.2924, 0.6783, 0.4411], ["O", 0.9555, 0.9379, 0.8605], ["Sc", 0.517, 0.5119, 0.6927], ["O", 0.878, 0.6117, 0.6131], ["Sc", 0.2485, 0.572, 0.6035], ["Sc", 0.0333, 0.145, 0.9236], ["O", 0.5395, 0.2526, 0.5869], ["O", 0.3988, 0.1178, 0.7361], ["O", 0.9337, 0.4209, 0.1336], ["O", 0.0872, 0.3097, 0.9772], ["Sc", 0.1414, 0.0901, 0.511], ["Sc", 0.5363, 0.8263, 0.6121], ["O", 0.8575, 0.7088, 0.8615], ["O", 0.7015, 0.4166, 0.1852], ["O", 0.7143, 0.9915, 0.9357], ["O", 0.9633, 0.8988, 0.2893], ["Sc", 0.4106, 0.316, 0.4506], ["O", 0.6135, 0.2091, 0.8142], ["O", 0.6038, 0.6599, 0.6437], ["O", 0.8142, 0.3068, 0.5303], ["O", 0.7325, 0.2247, 0.3306], ["O", 0.3156, 0.2128, 0.9724], ["O", 0.9126, 0.0828, 0.0632], ["O", 0.2096, 0.9864, 0.6584], ["Sc", 0.0388, 0.495, 0.319], ["O", 0.1757, 0.4234, 0.7059], ["Sc", 0.3927, 0.823, 0.1194], ["Sc", 0.8727, 0.7292, 0.2533], ["O", 0.0857, 0.536, 0.4963], ["O", 0.0666, 0.6595, 0.2389], ["O", 0.3858, 0.4201, 0.3043], ["Sc", 0.1658, 0.7864, 0.3515], ["O", 0.5405, 0.8, 1.0], ["O", 0.4093, 0.8799, 0.7473], ["O", 0.0231, 0.7677, 0.47], ["O", 0.9599, 0.1058, 0.4425], ["O", 0.156, 0.0479, 0.0249], ["O", 0.7703, 0.4463, 0.9544], ["Sc", 0.3307, 0.3461, 0.1441], ["Si", 0.9525, 0.8005, 0.9226], ["Sc", 0.2578, 0.3321, 0.8553], ["Si", 0.9356, 0.2491, 0.4655], ["O", 0.754, 0.1055, 0.6252], ["O", 0.4374, 0.3489, 0.7846], ["O", 0.0515, 0.2714, 0.5595], ["O", 0.853, 0.1616, 0.8546], ["O", 0.3624, 0.591, 0.7739], ["O", 0.3179, 0.6899, 0.0], ["O", 0.793, 0.6202, 0.1134], ["O", 0.9565, 0.3344, 0.3512], ["O", 0.2829, 0.189, 0.4663], ["Sc", 0.0352, 0.9579, 0.1429], ["Sc", 0.5975, 0.3626, 0.9372], ["Sc", 0.085, 0.8624, 0.7243], ["Si", 0.358, 0.9922, 0.6663], ["O", 0.9421, 0.9259, 0.6319], ["O", 0.6755, 0.9712, 0.4047], ["O", 0.3952, 0.987, 0.014], ["O", 0.0635, 0.5486, 0.9861], ["O", 0.7964, 0.7762, 0.4206], ["O", 0.5611, 0.757, 0.4307], ["Sc", 0.7672, 0.4063, 0.3624], ["Sc", 0.803, 0.9836, 0.7489], ["O", 0.9332, 0.3822, 0.7423], ["O", 0.1573, 0.4217, 0.1792], ["Sc", 0.6123, 0.2447, 0.1987], ["Si", 0.4979, 0.2268, 0.7256], ["Si", 0.0652, 0.426, 0.0627], ["Si", 0.2974, 0.0911, 0.0508], ["O", 0.4686, 0.6662, 0.2049], ["O", 0.5033, 0.1844, 0.3517], ["O", 0.0967, 0.7735, 0.8925], ["O", 0.1145, 0.2116, 0.7704]]}, "structure_after_r2scan": {"lattice_angstrom": [[10.905, -0.077, 0.226], [-0.077, 11.238, 0.036], [0.226, 0.036, 10.904]], "sites_fractional": [["O", 0.4412, 0.9902, 0.534], ["Sc", 0.634, 0.1261, 0.473], ["Sc", 0.892, 0.9274, 0.45], ["Si", 0.0135, 0.6502, 0.5654], ["Sc", 0.6133, 0.6793, 0.086], ["Sc", 0.5419, 0.9366, 0.8789], ["O", 0.3894, 0.4807, 0.5359], ["O", 0.3163, 0.4607, 0.977], ["O", 0.4712, 0.9153, 0.2684], ["O", 0.5298, 0.5606, 0.9454], ["O", 0.5061, 0.3291, 0.0827], ["O", 0.2057, 0.8437, 0.1623], ["Si", 0.5983, 0.8578, 0.3243], ["Si", 0.384, 0.5825, 0.9172], ["O", 0.6556, 0.8976, 0.7179], ["Si", 0.7904, 0.1001, 0.9833], ["Sc", 0.8356, 0.5306, 0.7966], ["Sc", 0.4322, 0.5948, 0.3663], ["Sc", 0.7738, 0.268, 0.7141], ["Sc", 0.7318, 0.6382, 0.5025], ["O", 0.198, 0.9638, 0.4014], ["O", 0.1081, 0.6866, 0.6733], ["O", 0.7089, 0.1891, 0.0614], ["O", 0.8567, 0.5625, 0.3606], ["O", 0.3093, 0.1422, 0.1867], ["Sc", 0.1406, 0.6948, 0.0563], ["Sc", 0.3593, 0.0523, 0.3514], ["O", 0.9486, 0.8032, 0.0719], ["O", 0.6861, 0.8039, 0.2141], ["Si", 0.7956, 0.4733, 0.105], ["O", 0.6862, 0.4362, 0.7428], ["O", 0.6265, 0.4902, 0.4709], ["Si", 0.0658, 0.3273, 0.6939], ["O", 0.285, 0.6795, 0.4335], ["O", 0.9396, 0.9118, 0.8449], ["Sc", 0.5329, 0.4996, 0.6528], ["O", 0.8777, 0.6146, 0.6228], ["Sc", 0.2504, 0.5722, 0.6125], ["Sc", 0.0386, 0.1566, 0.9295], ["O", 0.5328, 0.2547, 0.5853], ["O", 0.4094, 0.1109, 0.7441], ["O", 0.931, 0.4277, 0.1358], ["O", 0.0907, 0.3158, 0.9834], ["Sc", 0.1288, 0.0805, 0.5218], ["Sc", 0.5447, 0.8254, 0.6047], ["O", 0.8544, 0.6882, 0.8764], ["O", 0.7005, 0.4119, 0.205], ["O", 0.7122, 0.9937, 0.9252], ["O", 0.9731, 0.8928, 0.2893], ["Sc", 0.4007, 0.3116, 0.4485], ["O", 0.6122, 0.2179, 0.8177], ["O", 0.6018, 0.6621, 0.6429], ["O", 0.8256, 0.3132, 0.5392], ["O", 0.7237, 0.2245, 0.3494], ["O", 0.318, 0.2193, 0.9677], ["O", 0.9158, 0.0669, 0.0545], ["O", 0.2169, 0.9865, 0.6645], ["Sc", 0.0356, 0.5007, 0.3233], ["O", 0.1768, 0.4229, 0.703], ["Sc", 0.3924, 0.8276, 0.1137], ["Sc", 0.8684, 0.7279, 0.2525], ["O", 0.0826, 0.5378, 0.4998], ["O", 0.0609, 0.6621, 0.2394], ["O", 0.3882, 0.4179, 0.3003], ["Sc", 0.1592, 0.7909, 0.3491], ["O", 0.5416, 0.8085, 0.9941], ["O", 0.4149, 0.8793, 0.7397], ["O", 0.0229, 0.7699, 0.4823], ["O", 0.9594, 0.111, 0.4314], ["O", 0.1584, 0.0525, 0.0191], ["O", 0.7627, 0.4417, 0.9648], ["Sc", 0.3333, 0.348, 0.1413], ["Si", 0.9464, 0.7877, 0.9232], ["Sc", 0.259, 0.3425, 0.8554], ["Si", 0.9392, 0.2496, 0.4635], ["O", 0.7469, 0.1111, 0.6233], ["O", 0.4369, 0.3521, 0.7781], ["O", 0.0527, 0.2648, 0.5605], ["O", 0.8597, 0.158, 0.8535], ["O", 0.3677, 0.5849, 0.7675], ["O", 0.3198, 0.6915, 0.9931], ["O", 0.7846, 0.6147, 0.1223], ["O", 0.9588, 0.3384, 0.3503], ["O", 0.2758, 0.1817, 0.4695], ["Sc", 0.039, 0.9502, 0.1333], ["Sc", 0.5873, 0.3801, 0.9277], ["Sc", 0.0862, 0.8623, 0.7212], ["Si", 0.3656, 0.9943, 0.6656], ["O", 0.9688, 0.9596, 0.6191], ["O", 0.6665, 0.9626, 0.4043], ["O", 0.3964, 0.9926, 0.008], ["O", 0.0706, 0.5489, 0.9828], ["O", 0.7982, 0.7808, 0.4243], ["O", 0.5544, 0.7497, 0.4233], ["Sc", 0.7638, 0.4002, 0.3817], ["Sc", 0.8066, 0.9906, 0.7421], ["O", 0.9365, 0.3779, 0.7486], ["O", 0.1576, 0.4305, 0.181], ["Sc", 0.6148, 0.2461, 0.2045], ["Si", 0.4978, 0.2283, 0.7289], ["Si", 0.0665, 0.432, 0.0661], ["Si", 0.3003, 0.0971, 0.0449], ["O", 0.4652, 0.6713, 0.1981], ["O", 0.4951, 0.1826, 0.3491], ["O", 0.0959, 0.7757, 0.8946], ["O", 0.1212, 0.2158, 0.7714]]}, "run_times": ["r²SCAN and HSE06 on the channel's crystal in our DFT code (8 atoms): 26 s on 16 vCPUs (Intel Xeon).", "melt and quench of the insulator on the channel with PET-MAD, 10 runs (226 atoms): 924 to 1,342 s each on 16 vCPUs (AMD EPYC).", "r²SCAN relaxation of the stack in our DFT code, 10 runs (226 atoms): 119 to 184 s each on 16 vCPUs (AMD EPYC, Intel Xeon).", "melt, quench and vibrations of the glass with PET-MAD, on its energy's gradient, 6 runs (106 atoms): 4,862 to 5,026 s each on 4 vCPUs (AMD EPYC).", "r²SCAN relaxation of the glass in our DFT code, 6 runs (106 atoms): 108 to 220 s each on 16 vCPUs (AMD EPYC, Intel Xeon).", "levels of the glass in our DFT code, once with HSE06 and twice with dielectric-dependent PBE0, 6 runs (106 atoms): 182 to 493 s each on 16 vCPUs (AMD EPYC, Intel Xeon)."]}